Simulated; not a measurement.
{"formula": "Al2(AsO4)(OH)3", "space_group": "C2/m", "property": "band gap", "method": {"name": "HSE06, without phonons or spin–orbit coupling, but for the values that name the coupling", "program": "dft"}, "values": {"band_gap_eV": 6.36, "gap_type": "direct", "valence_top_at": "Γ", "conduction_bottom_at": "Γ", "least_direct_gap_eV": 6.36, "band_gap_with_spin_orbit_eV": 6.36}, "structure": {"cell": {"a": 13.493, "b": 8.218, "c": 5.179, "beta": 112.55}, "sites": [["Al", "4g", 0, 0.1937, 0], ["Al", "4i", 0.1814, 0, 0.9687], ["H", "4i", 0.1294, 0, 0.3899], ["H", "8j", 0.0997, 0.2428, 0.6809], ["As", "4i", 0.3485, 0, 0.6196], ["O", "4i", 0.0857, 0, 0.1896], ["O", "4i", 0.241, 0, 0.7081], ["O", "4i", 0.3013, 0, 0.2678], ["O", "8j", 0.0781, 0.3307, 0.2883], ["O", "8j", 0.1019, 0.1781, 0.8387]], "relaxed_in": "r²SCAN", "starting_structure": "a guess, made by putting other elements into another crystal's structure, and relaxing or resizing it with learned potentials"}, "ground_state": {"method": "r²SCAN", "program": "dft", "energy_above_hull_meV_per_atom": 0, "band_gap_eV": 5.09, "magnetic_order": "none"}, "notes_on_the_results": {"notes": ["Spin–orbit coupling doesn't change the gap in r²SCAN on this structure, and so is taken not to change HSE06's."], "on_the_method": {"known_error": "In our tests on 19 crystals other than halides to which it gave over 6 eV, HSE06 missed the measured gap, mostly an edge of absorption, by 0.65 eV on average, and was usually too narrow."}}, "run_times": {"this_property": ["HSE06 single point with band energies (26 atoms, 30 k-points, bands at 4 k-points): 12 s on 16 vCPUs (AMD EPYC).", "r²SCAN+SOC single point with band energies (26 atoms, 36 k-points, with a search for the band edges over many further k-points): 9 s on 16 vCPUs (AMD EPYC).", "Together these used 5.6 vCPU-minutes.", "Of these, the runs added for a study of the band edges with spin–orbit coupling (methods run: r²SCAN+SOC) used 2.4 vCPU-minutes.", "A calculation may also rest on runs that weren't added for it."]}}